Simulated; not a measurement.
{"formula": "K2PdBr4Cl2", "space_group": "C2/m", "property": "spin–orbit splittings at the band edges", "method": {"name": "r²SCAN with spin–orbit coupling", "program": "dft", "known_error": "In our tests on 11 semiconductors with no atom heavier than tellurium, r²SCAN's split-off energies were typically 5% under the measured ones (in Carrier and Wei, arXiv:cond-mat/0403409), while its gaps are usually too narrow, and its spin splittings have had only one test against measurement (Sakano et al., arXiv:1205.3005)."}, "notes": ["The bands, and so the gap, were made self-consistent with spin–orbit coupling, with no atom moved.", "The crystal has an inversion, which with time reversal keeps every level twofold, so no band's spins are split.", "Coordinates of k are in the reciprocal axes of the conventional cell."], "caution": "The crystal's structure or ground state is in some doubt; see the notes after the results.", "structure": {"cell": {"a": 12.129, "b": 7.106, "c": 7.294, "beta": 127.44}, "sites": [["K", "4i", 0.2482, 0, 0.7703], ["Pd", "2a", 0, 0, 0], ["Br", "8j", 0.0253, 0.2451, 0.2654], ["Cl", "4i", 0.2395, 0, 0.1966]], "relaxed_in": "r²SCAN+rVV10", "starting_structure": "a calculated one, made by putting other elements into a structure from the Materials Project or the Crystallography Open Database and relaxing it with the learned potential PET-OMat"}, "values": {"r²SCAN_gap_without_the_coupling_eV": 0.74, "r²SCAN_gap_with_the_coupling_eV": 0.71, "valence_top_at": "Γ", "conduction_bottom_at": "zone-boundary point k = (0.5, 0.5, −0.5)", "valence_spin_splitting_meV": 0, "valence_spin_splitting_coefficient_α_eV_Å": 0, "conduction_spin_splitting_meV": 0, "conduction_spin_splitting_coefficient_α_eV_Å": 0}, "ground_state": {"method": "r²SCAN+rVV10", "program": "dft", "energy_above_hull_meV_per_atom": 3, "magnetic_order": "none"}, "notes_on_the_results": {"notes": ["Without the coupling, neither edge is a threefold level that lies clear of the other bands, so no split-off energy is given.", "The remaining notes are on the crystal's structure and ground state.", "In our tests on compounds of Rh, Ir, Pd, Pt or Au with oxygen or a halogen, so narrow a gap in r²SCAN+rVV10 was typically 45 to 65% narrower than HSE06's, which may itself be too wide."]}, "run_times": {"this_property": ["r²SCAN single point, 2 runs (9 atoms): 12 s (48 k-points) and 21 s (144 k-points) on 4 vCPUs (Intel Xeon).", "r²SCAN single point with band energies (9 atoms, 105 k-points, bands at 150 k-points): 5 s on 16 vCPUs (AMD EPYC).", "r²SCAN single point with band energies (9 atoms, 105 k-points, bands at 17 k-points): 16 s on 4 vCPUs (Intel Xeon).", "r²SCAN+SOC single point with band energies (9 atoms, 4×4×4 k-mesh, with a search for the band edges over many further k-points): 14 s on 16 vCPUs (Intel Xeon).", "Together these used 8.3 vCPU-minutes."]}}